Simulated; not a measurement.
{"formula": "Y3Pd2Zn", "space_group": "P4/mmm", "property": "relaxed structure and formation energy", "method": {"name": "r²SCAN", "program": "dft", "known_error": "On alloys and other crystals with few anions or none in our tests, it missed measured formation enthalpies by 0.05 eV per atom and volumes by 1.5% on average. Its competing phases and elements may have used any of our builds. Put on one zero, their energies agreed within 0.13 meV per atom in nine of ten, but about one magnetic run in fifty ended in another state."}, "notes": ["A learned potential took the relaxation's first steps, and DFT finished it. No distortion of lower symmetry was looked for, except any that an order of spins or orbitals brings, so the crystal may be unstable against one.", "The hull is built from a list of measured and predicted phases of these elements, in the same method. Most of those were relaxed by a learned potential and then loosely by DFT, which in a few left the potential's cell as it was.", "In our tests the cohesive energies of 22 transition metals missed by 0.4 eV per atom on average, and a compound carries its elements' errors in proportion.", "The states at the Fermi level are averaged over about 0.1 eV.", "A label such as Y1 counts that element's sites, in the structure's order.", "The formation energy is relative to hcp Y (ferromagnetic in r²SCAN, unlike the real metal; the moments lower that metal by about 40 meV per Y atom), fcc Pd (ferromagnetic in r²SCAN, unlike the real metal; the moments lower that metal by about 10 meV per Pd atom) and hcp Zn.", "Our list of phases has no other structure of this formula, so none was compared."], "values": {"formation_energy_eV_per_atom": -0.722, "energy_above_hull_meV_per_atom": 20, "cohesive_energy_eV_per_atom": 4.39, "band_gap_eV": 0.0, "states_at_fermi_level_per_eV_per_atom": 0.62, "unenhanced_sommerfeld_coefficient_mJ_per_K2_per_mol_of_atoms": 1.45, "density_g_per_cm3": 6.93, "volume_Å3_per_atom": 21.76, "magnetic_order": "none", "dimensions_of_bonding": 3, "is_polar": false, "nearest_neighbours_Å": {"Y–Pd": 3.03, "Y–Zn": 3.07}, "neighbours": {"Y1": "8 Pd at 3.04 Å and 6 Y (2 at 3.43 and 4 at 3.54 Å)", "Y2": "4 Pd at 3.03 Å, 4 Zn at 3.07 Å and 6 Y (1 at 3.43, 4 at 3.54 and 1 at 3.57 Å)", "Pd": "8 Y (4 at 3.03 and 4 at 3.04 Å), 5 Pd (1 at 3.46 and 4 at 3.54 Å) and 1 Zn at 3.48 Å", "Zn": "8 Y at 3.07 Å and 2 Pd at 3.48 Å"}, "shortest_distances_of_other_pairs_Å": {"Zn–Zn": 3.54}, "lowest_mixture_of_other_formulas": [{"formula": "YPd", "space_group": "Cmcm", "share_of_atoms": 0.667, "formation_energy_eV_per_atom": -0.921, "structure_is_from": "the Materials Project"}, {"formula": "YZn", "space_group": "Pm-3m", "share_of_atoms": 0.333, "formation_energy_eV_per_atom": -0.386}], "energy_above_that_mixture_meV_per_atom": 20}, "structure": {"cell": {"a": 3.538, "c": 10.43}, "sites": [["Y", "1a", 0, 0, 0], ["Y", "2g", 0, 0, 0.329], ["Pd", "2h", 0.5, 0.5, 0.1659], ["Zn", "1d", 0.5, 0.5, 0.5]], "relaxed_in": "r²SCAN", "before_relaxation": {"source": "a calculated one from the Alexandria database", "space_group": "P4/mmm", "cell": {"a": 3.575, "c": 10.371}, "sites": [["Y", "1a", 0, 0, 0], ["Y", "2g", 0, 0, 0.3303], ["Pd", "2h", 0.5, 0.5, 0.1658], ["Zn", "1d", 0.5, 0.5, 0.5]]}}, "notes_on_the_results": {"notes": ["The relaxed crystal is itself among the listed phases, one from Alexandria.", "No lower state came from starting with parallel or opposed spins."]}, "run_times": {"relaxation_and_ground_state": ["The learned potential PET-MAD, first guess at the structure, which DFT may not use (6 atoms): 17 s on 4 vCPUs (AMD EPYC).", "r²SCAN single point, 12 runs: from 8 s (6 atoms, 256 k-points, light settings) to 24 s (12 atoms, 128 k-points, spin-polarised, light settings) on 4 vCPUs (AMD EPYC), summing to 3.0 min.", "r²SCAN relaxation (6 atoms, 288 k-points, 5 steps): 17 s on 4 vCPUs (AMD EPYC).", "r²SCAN relaxation (6 atoms, 726 k-points, 4 steps): 9 s on 16 vCPUs (AMD EPYC).", "r²SCAN single point with band energies (6 atoms, 324 k-points, bands at 164 k-points): 13 s on 4 vCPUs (AMD EPYC).", "Together these used 17 vCPU-minutes."]}}